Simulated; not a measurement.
{"formula": "NaCuMgF6", "space_group": "P312", "property": "electric field gradients and quadrupole couplings", "method": {"name": "r²SCAN", "program": "dft", "known_error": "In our tests on 74 crystals, none a known magnet or with a U, 83 quadrupole couplings lay typically 10% from the measured ones, but small ones can be far off, and in four salts with nearly degenerate d orbitals Fe's Mössbauer splittings were mostly 1.6 to 3 times too large."}, "notes": ["The gradients are for atoms at rest. Vzz is the tensor's principal value of largest size. A coupling is the size of eQVzz/h, for the isotope's tabulated quadrupole moment Q (Stone, IAEA, INDC(NDS)-0833, 2021).", "The gradients are those of the magnetic state, whose order, uneven filling of the orbitals or slight distortion can give a site a gradient or an asymmetry that the structure's symmetry forbids. Where it makes a site's atoms differ, the largest is given. An NQR line leaves out the hyperfine field of that order, which would split it.", "The remaining notes are on the crystal's structure and ground state.", "r²SCAN can choose the wrong magnetic order, or give one to a crystal that really has none."], "caution": "The crystal's structure or ground state is in some doubt; see the notes after the results.", "values": {"sites": {"Na": {"Vzz_1e21_V_per_m2": -0.21, "asymmetry": 0.0, "isotope": "23Na", "quadrupole_coupling_size_MHz": 0.528, "highest_NQR_line_MHz": 0.264}, "Cu": {"Vzz_1e21_V_per_m2": -0.116, "asymmetry": 0.0, "Vzz_axis": "along c", "isotope": "63Cu", "quadrupole_coupling_size_MHz": 0.617, "highest_NQR_line_MHz": 0.308}, "Mg": {"Vzz_1e21_V_per_m2": 0.73, "asymmetry": 0.0, "isotope": "25Mg", "quadrupole_coupling_size_MHz": 3.52, "highest_NQR_line_MHz": 1.06}, "F": {"Vzz_1e21_V_per_m2": 11.8, "asymmetry": 0.42}}}, "structure": {"cell": {"a": 5.11, "c": 4.858}, "sites": [["Na", "1a", 0, 0, 0], ["Cu", "1d", "1/3", "2/3", 0.5], ["Mg", "1f", "2/3", "1/3", 0.5], ["F", "6l", 0.0133, 0.3692, 0.2853]], "relaxed_in": "r²SCAN", "starting_structure": "a calculated one from the Alexandria database"}, "ground_state": {"method": "r²SCAN", "program": "dft", "energy_above_hull_meV_per_atom": 0, "magnetic_order": "antiferromagnetic"}, "notes_on_the_results": {"notes": ["By Löwdin's projections, Cu's d orbitals hold 8.78 electrons, and dxy + dx²−y² − (dxz + dyz)/2 − dz² is −0.02, with z along the axis of Vzz. These counts move charge from anions to cations, so they compare only between sites with like neighbours, and to about 0.03 electron. A positive imbalance makes Vzz more positive, but uneven p orbitals, which aren't counted, often outweigh it.", "The remaining notes are on the crystal's structure and ground state.", "Without a U, the gap in r²SCAN of a compound with moments on an open d shell can be several times too narrow."]}, "run_times": {"this_property": ["r²SCAN single point with electric field gradients (18 atoms, 256 k-points, spin-polarised): 7 s on 16 vCPUs (AMD EPYC).", "r²SCAN single point (18 atoms, 256 k-points, spin-polarised): 10 s on 16 vCPUs (AMD EPYC).", "Together these used 4.5 vCPU-minutes."]}}